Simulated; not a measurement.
{"formula": "BiInS", "space_group": "C2/m", "property": "Seebeck coefficient against doping and temperature", "of": {"carriers": "holes"}, "method": {"name": "Boltzmann equation at a constant relaxation time, on r²SCAN's bands with spin–orbit coupling and without rVV10", "program": "The DFT code and BoltzTraP2 26.3.1", "known_error": "In our tests on 18 doped crystals with gaps under 1 eV in r²SCAN, it missed 76 measured coefficients by 24 μV/K in the median, and nine in ten by under 100."}, "notes": ["BoltzTraP2 interpolated the bands from 556 k-points that symmetry leaves distinct, and misses further points near the edges by about 1 meV.", "The undoped values hang on the gap, and the coefficient above all on the assumption that electrons and holes have the same relaxation time. At 300 K they hold only for a perfect crystal, since a real one's defects can outnumber so few carriers.", "Each mass is that of one parabolic band with as many holes and the same conductivity or Seebeck coefficient. Those are of the holes alone, and count the undoped crystal's own among them.", "While one sign of carrier conducts, the coefficient depends on how the relaxation time changes with energy, and not on its length. The second set of values has scattering in proportion to the density of states, which in doped crystals missed measurements by more, nearly always falling short, and sometimes had the wrong sign.", "The highest power factor is sought among the dopings of 10¹⁷ to 10²¹ per cm³ that give the coefficient the carriers' own sign, and leave the Fermi level within 0.5 eV of the gap.", "Doping only moves the Fermi level in the static crystal's bands, which is crude at 10²¹ per cm³. Phonon drag and polarons are left out, and whether the crystal can be so doped or so heated isn't calculated.", "The remaining notes are on the crystal's structure and ground state.", "The ground state's two gaps alone don't show whether spin–orbit coupling has inverted the bands.", "Without spin–orbit coupling, the gap in r²SCAN+rVV10 of a compound of Pb, Bi or Po can be far wider than the real one, as it is in PbTe and Bi₂Te₃.", "With spin–orbit coupling a gap in r²SCAN+rVV10 is usually too narrow, unless the bands are inverted, so it needn't be nearer the real one than the gap without."], "caution": "Some of these results are doubtful; see the notes after them.", "structure": {"cell": {"a": 12.484, "b": 4.084, "c": 7.803, "beta": 115.59}, "sites": [["Bi", "4i", 0.1512, 0, 0.4435], ["In", "4i", 0.1706, 0, 0.0924], ["S", "4i", 0.3873, 0, 0.1292]], "relaxed_in": "r²SCAN+rVV10", "starting_structure": "a calculated one from the Alexandria database"}, "values": {"net_doping_per_cm3": [1e+18, 1e+19, 1e+20, 1e+21], "seebeck_coefficient_microvolt_per_K": {"300 K": [462, 272, 114, 19], "600 K": [116, 342, 179, 35], "900 K": [4, 159, 214, 51]}, "seebeck_coefficient_with_scattering_by_density_of_states_microvolt_per_K": {"300 K": [370, 188, 63, 12], "600 K": [-198, 191, 124, 26], "900 K": [-160, -99, 141, 37]}, "seebeck_coefficient_by_axis_microvolt_per_K": {"best conducting": {"300 K": [469, 278, 118, 23], "600 K": [244, 359, 186, 41], "900 K": [125, 251, 224, 56]}, "second": {"300 K": [436, 246, 92, -36], "600 K": [-110, 286, 145, -39], "900 K": [-196, -60, 162, -26]}, "third": {"300 K": [492, 305, 120, -20], "600 K": [-167, 216, 160, -8], "900 K": [-160, -109, 141, 39]}}, "conductivity_over_relaxation_time_1e18_per_ohm_m_s": {"300 K": [0.13, 1.2, 10, 50], "600 K": [0.31, 0.99, 8.6, 48], "900 K": [1.4, 1.5, 7.4, 45]}, "conductivity_over_relaxation_time_by_axis_1e18_per_ohm_m_s": {"best conducting": {"300 K": [0.29, 2.8, 24, 140], "600 K": [0.61, 2.4, 21, 130], "900 K": [2.6, 3.3, 19, 130]}, "second": {"300 K": [0.086, 0.81, 5.5, 9.7], "600 K": [0.25, 0.54, 4.1, 9.3], "900 K": [1.3, 1.0, 3.1, 8.6]}, "third": {"300 K": [0.0078, 0.078, 0.79, 1.6], "600 K": [0.071, 0.082, 0.62, 1.7], "900 K": [0.37, 0.29, 0.51, 1.7]}}, "undoped_seebeck_coefficient_microvolt_per_K": {"300 K": -62, "600 K": -27, "900 K": -16}, "undoped_seebeck_coefficient_with_scattering_by_density_of_states_microvolt_per_K": {"300 K": -435, "600 K": -237, "900 K": -164}, "undoped_seebeck_coefficient_by_axis_microvolt_per_K": {"best conducting": {"300 K": 123, "600 K": 111, "900 K": 105}, "second": {"300 K": -278, "600 K": -224, "900 K": -206}, "third": {"300 K": -440, "600 K": -217, "900 K": -167}}, "undoped_conductivity_over_relaxation_time_1e18_per_ohm_m_s": {"300 K": 0.0059, "600 K": 0.31, "900 K": 1.4}, "undoped_conductivity_over_relaxation_time_by_axis_1e18_per_ohm_m_s": {"best conducting": {"300 K": 0.01, "600 K": 0.55, "900 K": 2.6}, "second": {"300 K": 0.0059, "600 K": 0.3, "900 K": 1.3}, "third": {"300 K": 0.0016, "600 K": 0.086, "900 K": 0.38}}, "undoped_carriers_of_each_sign_per_cm3": {"300 K": 1.8e+16, "600 K": 1.3e+18, "900 K": 7.2e+18}, "fermi_level_below_the_valence_band_top_eV": {"300 K": [-0.07, -0.01, 0.08, 0.32], "600 K": [-0.18, -0.09, 0.05, 0.32], "900 K": [-0.22, -0.17, 0.0, 0.31]}, "conductivity_mass_in_electron_masses": {"300 K": [0.22, 0.23, 0.28, 0.56], "600 K": [0.29, 0.3, 0.33, 0.58], "900 K": [0.36, 0.36, 0.38, 0.62]}, "seebeck_mass_in_electron_masses": {"300 K": [0.79, 0.81, 0.91, 0.63], "600 K": [0.85, 0.86, 0.86, 0.59], "900 K": [0.83, 0.83, 0.82, 0.57]}, "highest_power_factor_over_relaxation_time_1e10_W_per_m_K2_s": {"300 K": 14, "600 K": 28, "900 K": 37}, "doping_at_that_power_factor_per_cm3": {"300 K": 6e+19, "600 K": 1e+20, "900 K": 2e+20}, "seebeck_coefficient_at_that_power_factor_microvolt_per_K": {"300 K": 142, "600 K": 168, "900 K": 169}, "gap_of_these_bands_eV": 0.31}, "ground_state": {"method": "r²SCAN+rVV10", "program": "dft", "energy_above_hull_meV_per_atom": 50, "magnetic_order": "none"}, "notes_on_the_results": {"notes": ["The undoped crystal's own electrons and holes change the coefficient by 10 μV/K or more up to 10¹⁹ per cm³ at 600 K and up to 10¹⁹ at 900 K, and the second set's often at heavier doping and lower temperature too. Those values hang on the gap, and on giving electrons and holes the same relaxation time. r²SCAN usually makes a gap too narrow. HSE06 gives these bands a gap of 0.41 eV.", "The bands have a gap of 0.31 eV, against a gap of 0.77 eV without spin–orbit coupling.", "Within 0.3 eV of their top, the valence bands have maxima at a point near k = (0.52, 0, 0.17) (2 valleys). Here k is in the reciprocal axes of the conventional cell. Valleys with a barrier of under 15 meV between them count as one.", "The values without an axis are for grains of all orientations side by side. In so low a symmetry the axes are the conductivity's principal ones, which are found anew at each doping and temperature. It can conduct under 5% as well along the third as it does at best, so the coefficient there is of little use, and a few carriers of the other sign can set it.", "The remaining notes are on the crystal's structure and ground state.", "The crystal lies 50 meV per atom above another structure of this formula, one built by analogy with a form of BiInTe, in space group Pnma."]}, "run_times": {"this_property": ["r²SCAN single point (6 atoms, 60 k-points): 9 s on 4 vCPUs (Intel Xeon Platinum 8488C).", "r²SCAN single point (6 atoms, 240 k-points): 3 s on one H100 GPU.", "r²SCAN single point with band energies, 3 runs (6 atoms, 120 k-points): from 5 s (bands at 17 k-points) to 19 s (bands at 225 k-points) on 4 vCPUs, summing to 30 s.", "r²SCAN+SOC single point with band energies, 4 runs (6 atoms, 108 k-points): from 14 s (bands at 69 k-points) to 29 s (bands at 254 k-points) on 16 vCPUs (AMD EPYC), summing to 83 s.", "BoltzTraP2, band interpolation and Boltzmann transport (6 atoms, 4 bands, 556 irreducible k-points): 23 s on 4 vCPUs (AMD EPYC).", "BoltzTraP2, band interpolation and search for valleys (6 atoms, 4 bands, 556 irreducible k-points): 21 s on 4 vCPUs (AMD EPYC).", "Together these used 28 vCPU-minutes and 3 s of an H100."]}}